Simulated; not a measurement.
{"formula": "RbVBr3", "space_group": "P-3c1", "property": "effective masses", "method": {"name": "r²SCAN+U+rVV10 without spin–orbit coupling or phonons, as the bare bands' conductivity masses, averaged over each edge's carriers at 300 K", "program": "The DFT code and BoltzTraP2 26.3.1"}, "notes": ["A carrier's mass is the harmonic mean over directions.", "The distance to the next band is the least at one k-point, among the states within 0.1 eV of the edge.", "The moments are held in their order, which a real crystal may have lost at 300 K. Another order, even of nearly the same energy, can halve or double a heavy mass.", "These masses can depend strongly on the U, and with the same U two codes differed by a quarter in one of our tests. Real carriers in such a crystal may hop as small polarons, which are left out.", "Coordinates of k are in the reciprocal axes of the conventional cell.", "The remaining notes are on the crystal's structure and ground state.", "In our tests on five chlorides and bromides, the gap in r²SCAN with a U was up to 1.5 eV too narrow.", "r²SCAN+U+rVV10 can choose the wrong magnetic order, or give one to a crystal that really has none."], "caution": "Some of these results are doubtful; see the notes after them.", "values": {"electron_mass_mₑ": 19, "electron_masses_by_direction_mₑ": {"in the ab plane": 22, "along c": 15}, "electron_density_of_states_mass_mₑ": 16, "effective_density_of_conduction_states_at_300_K_per_cm3": 1.6e+21, "conduction_bottom_at": "near k = (0.33, 0.33, 0.24)", "distance_to_the_next_conduction_band_of_its_spin_eV": 0.0, "hole_mass_mₑ": 8.2, "hole_masses_by_direction_mₑ": {"in the ab plane": 14, "along c": 4.5}, "hole_density_of_states_mass_mₑ": 8.2, "effective_density_of_valence_states_at_300_K_per_cm3": 5.9e+20, "valence_top_at": "A", "distance_to_the_next_valence_band_of_its_spin_eV": 0.0}, "structure": {"cell": {"a": 12.775, "c": 6.285}, "sites": [["Rb", "6f", 0.3324, 0, 0.25], ["V", "2b", 0, 0, 0], ["V", "4d", "1/3", "2/3", 0.0387], ["Br", "6f", 0.8343, 0, 0.25], ["Br", "12g", 0.1675, 0.5012, 0.7892]], "relaxed_in": "r²SCAN+U+rVV10 (U = 1 eV on V)", "starting_structure": "a calculated one from the Materials Project"}, "ground_state": {"method": "r²SCAN+U+rVV10", "program": "dft", "energy_above_hull_meV_per_atom": 0, "magnetic_order": "antiferromagnetic"}, "notes_on_the_results": {"on_the_method": {"known_error": "We have no test on magnets or on bands as narrow as its electrons' and holes', whose masses depend strongly on the functional and the U, and whose real carriers often hop as small polarons."}}, "run_times": {"this_property": ["r²SCAN+U+rVV10 single point with band energies, 6 runs (30 atoms, 45 k-points, spin-polarised): from 24 s (bands at 1 k-point) to 4.0 min (bands at 320 k-points) on 16 vCPUs (AMD EPYC), summing to 13 min.", "BoltzTraP2, band interpolation and Boltzmann transport (30 atoms, 30 bands, 166 irreducible k-points): 6 s on 4 vCPUs (Intel Xeon).", "Together these used 3.3 vCPU-hours."]}}